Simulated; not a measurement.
{"formula": "Ba2Au4GaSn3", "space_group": "P-4m2", "property": "orbital make-up of the electronic states", "method": {"name": "r²SCAN, with Löwdin's projections of the states", "program": "our DFT code", "known_error": "In our tests on 61 crystals, our DFT code and VASP agreed within 0.05 eV on a centre and 1 point on a share nine times in ten, but another choice of orbitals often changes a share by 10 to 60% of itself, and typically moves a centre by 0.1 eV, or by 0.3 for an early metal's d and 0.7 for a metal's p."}, "notes": ["Our DFT code projects the states on free atoms' orbitals, made orthogonal by Löwdin's method, and our own script averages over energy, so counts and shares are approximate.", "A shell's centre is the mean energy of the middle 80% of its filled states, over all its element's atoms, and its marks are the means around their 10% and 90% points. Its count includes its share of the bonds, so a formally empty shell has one too.", "Energies are from the Fermi level, and states are counted down to −12 eV, or −17 for Ba 5p, Ga 4s, Ga 4p, Sn 5s and Sn 5p. A shell may have gaps between its marks, so its centre is a mean and needn't be a level. Weight in a distant band can pull a mark far out, and the centre too.", "Densities of states are of both spins, and are converged to about 5%, except beside narrow peaks and in dips. Those at the Fermi level are averaged over about 0.1 eV, so beside a steep edge they take in its tail.", "The rest of the states lies in shells that aren't named, such as most elements' outer s, or in no orbital, as between the atoms. Most metals' empty p shells aren't projected on, so their neighbours' counts and shares take in part of that weight.", "The empty d shell of Ba is projected on for the shares, and not for the counts.", "The d shell of Ba is wide enough to take in part of the neighbours' states, so its weight at the Fermi level can be too high.", "These states are calculated without spin–orbit coupling, which would split Au 5d, Ba 5p and Sn 5p."], "values": {"filled_shells": {"Ba 5p": {"electrons_per_atom": 6.0, "centre_eV": -13.62, "lower_mark_eV": -13.7, "upper_mark_eV": -13.1}, "Au 5d": {"electrons_per_atom": 9.7, "centre_eV": -4.82, "lower_mark_eV": -5.7, "upper_mark_eV": -3.6}, "Ga 4s": {"electrons_per_atom": 1.5, "centre_eV": -5.74, "lower_mark_eV": -8.4, "upper_mark_eV": -1.6}, "Ga 4p": {"electrons_per_atom": 2.3, "centre_eV": -2.8, "lower_mark_eV": -7.6, "upper_mark_eV": -0.3}, "Sn 5s": {"electrons_per_atom": 1.6, "centre_eV": -7.33, "lower_mark_eV": -9.2, "upper_mark_eV": -2.2}, "Sn 5p": {"electrons_per_atom": 3.2, "centre_eV": -2.78, "lower_mark_eV": -6.2, "upper_mark_eV": -0.4}}, "states_at_the_fermi_level_per_eV_per_atom": 0.44, "mean_states_per_eV_per_atom_in_ranges_from_the_fermi_level": {"−1.5 to 0 eV": 0.48, "−0.3 to 0 eV": 0.49, "0 to 0.3 eV": 0.42, "0 to 1.5 eV": 0.33}, "shares_at_the_fermi_level_percent": {"Sn 5p": 38, "Ba 5d": 24, "Ga 4p": 12, "Au 5d": 10, "Sn 5s": 3, "Ga 4s": 3, "the rest": 11}, "states_at_the_fermi_level_per_eV_per_atom_of_its_element": {"Ba 5d": 0.52, "Au 5d": 0.11, "Ga 4s": 0.12, "Ga 4p": 0.52, "Sn 5s": 0.046, "Sn 5p": 0.56}}, "structure": {"cell": {"a": 4.806, "c": 11.062}, "sites": [["Ba", "2g", 0, 0.5, 0.2486], ["Au", "1a", 0, 0, 0], ["Au", "1b", 0.5, 0.5, 0], ["Au", "2g", 0, 0.5, 0.6214], ["Ga", "1c", 0.5, 0.5, 0.5], ["Sn", "1d", 0, 0, 0.5], ["Sn", "2g", 0, 0.5, 0.8717]], "relaxed_in": "r²SCAN", "starting_structure": "a calculated one from the Alexandria database"}, "ground_state": {"method": "r²SCAN", "program": "our DFT code", "energy_above_hull_meV_per_atom": 4, "magnetic_order": "none"}, "notes_on_the_results": {"notes": ["Within 1.5 eV of the Fermi level the density of states, per eV and atom and averaged over about 0.1 eV, is highest (0.56) at −0.85 eV. It stays above half of that from −2.88 to +0.97 eV, which reaches beyond those 1.5 eV. Within 1.5 eV of the Fermi level it is lowest (0.20) at +1.40 eV."]}, "run_times": {"this_property": ["Our DFT code, r²SCAN single point with density of states, 2 runs (10 atoms, 256 k-points, 1,176-point k-mesh for the density of states): 41 to 47 s each on 16 vCPUs (AMD EPYC).", "Of these, the runs added for the analysis of the shells (methods run: r²SCAN) used 13 vCPU-minutes.", "Of these, the runs added for the analysis of the Fermi level (methods run: r²SCAN) used 11 vCPU-minutes.", "A calculation may also rest on runs that weren't added for it."]}}